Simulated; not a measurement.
{"molecule": "ScMe2(OH)", "what": "How hydroxodimethylscandium ionises, takes up an electron and breaks into ions, in the gas", "formula": "C2H7OSc", "ligands": {"Me": "methyl", "OH": "hydroxo"}, "about": "Each species is calculated as one molecule in vacuum, in its lowest form found. Molecules are chosen to fill series, and some have never been made.", "series": ["The ions of MMe2(OH), in the gas", "The ions of Sc(OH)X2, in the gas", "The ions of ScMe₃₋ₙ(OH)ₙ, in the gas", "Ions by the loss of Me from MMe2(OH), in the gas", "Ions by the loss of X from Sc(OH)X2, in the gas", "Ions by the loss of OH from MMe2(OH), in the gas", "Ions by the loss of OH from Sc(OH)X2, in the gas"], "method": {"program": "PySCF 2.15.1, with density fitting. Our own code converges most of its orbitals, by direct minimisation, moves the atoms, and does some of its sums in a faster order.", "structures": "Relaxed in ωB97X-D3(BJ) and def2-TZVP (def2-SVP on C and H past 12 atoms), with core potentials beyond Kr, and with diffuse s and p functions for an anion. Differences of its forces gave the harmonic vibrations. Hirshfeld's charges and spins rest on spherical, spin-restricted Hartree–Fock atoms in their ground configurations, with fractional fillings.", "search": "A neutral's shapes, conformers and spins were searched with the learned potential OrbMol-v2, and then with DFT. Each ion was relaxed in its likely spins, first in def2-SVP, from the neutral's structure, from forms that the potential proposed and, with up to 8 atoms, from stretched and bent ones. It's the lowest form that any start reached, even if its bonds changed. Other isomers weren't searched for, and may lie lower.", "energies": "Differences of single points on those structures, with all electrons and scalar relativity (X2C), in x2c-TZVPPall with diffuse s, p and d functions (on H, x2c-TZVPall with a diffuse s). Each electronic state is the lowest found in ωB97X-D3(BJ), and the other methods start from it. Open shells are unrestricted, and so is a singlet where that was found to lower it. The main method is ωB97M-V, whose VV10 term is added after convergence, and B2GP-PLYP is a double hybrid. Each species has the spin that is lowest in ωB97M-V, unless all three other functionals put another lower. PBE0, and r²SCAN more so, tend to spread a hole or an extra electron too widely, which makes such ions too stable. An anion counts only if it holds its electron, in ωB97M-V and at its own structure, since the energy of one that doesn't depends on the basis.", "CCSD(T)": "On BHandHLYP's determinant of the same state, in x2c-QZVPPall with diffuse s to f functions (on H, x2c-TZVPPall with diffuse s and p). The empty orbitals are cut to the natural ones with fillings over about 10⁻⁴, and MP2 adds the rest. The valence is correlated, with the outer core of groups 1 to 12 and the filled d shell of groups 13 and 14. It isn't extrapolated to a complete basis.", "shared_terms": "Every method's value includes the same spin–orbit shift, from two-component X2C with Boettger's screening, in a split-valence basis, with 30% exact and 70% non-collinear Slater exchange, whose spin part is scaled where a transition metal's spin would otherwise change. In tests that scaling itself lowered a state by up to 0.14 eV (2% of an ionisation energy), and which states had it isn't recorded. The shift can also miss much of a degenerate level's lowering, which matters most in small radicals of heavy metals. Adiabatic values and thresholds are for 0 K, with the same unscaled zero-point energies. Vertical ones have none. An affinity is positive where the anion lies below the neutral.", "neutrals_whose_search_was_refined_in_PBE0-D3(BJ)_in_dft": ["ScMe2(OH)", "CH3", "ScMe2", "OH"]}, "checks_against_measurements": ["On 24 measured vertical ionisation energies of transition metals' compounds (d⁰ and d¹⁰ halides and oxides, metallocenes and two carbonyls), ωB97M-V is off by a mean of 0.22 eV (2.3%), which passes the limit of 5% that was set beforehand, as do its trends. It had no case like this one, so this counts as unchecked.", "On 23 measured adiabatic ionisation energies of transition metals' compounds (small oxides, carbonyls, Cp compounds and three monofluorides), ωB97M-V is off by a mean of 0.22 eV (2.9%), which passes the limit of 5% that was set beforehand, as do its trends. It had no case like this one, so this counts as unchecked.", "On 36 measured adiabatic electron affinities of transition metals' compounds (mostly oxides and carbonyls, with only two halides), ωB97M-V is off by a mean of 0.20 eV (9.8%), which passes the limit of 12% that was set beforehand, as do its trends. It had no case like this one, so this counts as unchecked.", "On 14 measured vertical detachment energies (two thirds of them of metal halides' closed-shell anions), ωB97M-V is off by a mean of 0.13 eV (2.7%), but that is too few to judge. It gave no value for 1 more. Its mean signed error is -2.0%, and its largest is 0.22 eV. Its differences between related molecules are 17% off, and 5 of the 5 that are clearly not zero have the right sign. The other methods' mean errors are PBE0-D3(BJ) 11.1% on 14, r²SCAN-D4 15.0% on 14, B2GP-PLYP-D3(BJ) 5.4% on 14, CCSD(T) 1.2% on 14.", "On 16 measured thresholds of dissociative ionisation (of halomethanes, three hydrides and three carbonyls), ωB97M-V is off by a mean of 0.25 eV (2.1%), which passes the limit of 3% that was set beforehand, as do its trends. It had no case like this one, so this counts as unchecked.", "Vertical affinities and the other thresholds have no check of their own."], "check_of_the_search": "120 of these molecules, of up to 25 atoms, were drawn at random and calculated again from other starts, with twice the search. Of 63 main-group ones, 59 kept their ionisation energies and adiabatic affinity within 0.05 eV (about 0.5% of an ionisation energy), and in 1 a value changed by over 0.2 eV or only one search found the ion. Of 57 with a transition metal, 54 kept their ionisation energies and adiabatic affinity within 0.05 eV (about 0.5% of an ionisation energy), and in none a value changed by over 0.2 eV or only one search found the ion.", "check_in_a_second_code": "Psi4 1.11 repeated ωB97M-V's single points for 56 small molecules drawn at random, from its own first guess and with no search for the electronic state. Of 99 adiabatic ionisation energies and affinities, 88 agree within 0.02 eV (about 0.2% of an ionisation energy, or 1% of an affinity), and 9 differ by over 0.1 eV. In 8 of those Psi4's total energies are the higher, as they would be if it stopped in a higher state. The median difference is 0.3 meV. ", "doubts": ["Some of these results are doubtful; see the notes after them."], "ionisation": {"vertical_ionisation_energy": {"eV": {"ωB97M-V": 8.85, "PBE0-D3(BJ)": 8.5, "r²SCAN-D4": 8.26, "B2GP-PLYP-D3(BJ)": 8.7, "CCSD(T)": 8.88}, "agreement": "They agree on its sign, and span 0.62 eV (7% of ωB97M-V's).", "of_which_eV": {"spin–orbit": 0.0}}, "adiabatic_ionisation_energy": {"eV": {"ωB97M-V": 8.16, "PBE0-D3(BJ)": 7.99, "r²SCAN-D4": 7.81, "B2GP-PLYP-D3(BJ)": 8.08, "CCSD(T)": 8.21}, "agreement": "They agree on its sign, and span 0.40 eV (5% of ωB97M-V's).", "of_which_eV": {"zero-point": -0.01, "spin–orbit": 0.0}}, "the_ion's_relaxation_from_the_neutral's_structure_in_ωB97M-V_eV": -0.68, "the_orbital_that_is_emptied_in_ωB97M-V": {"percent_on": {"C 2p": 76, "Sc 3d": 7, "C 2s": 5, "beyond the free atoms' filled and partly filled shells": 4}, "rms_radius_Å": 2.0, "without_that_electron_it_is_a": "doublet"}}, "attachment": {"vertical_electron_affinity": {"eV": {"ωB97M-V": 0.19, "PBE0-D3(BJ)": 0.36, "r²SCAN-D4": 0.42, "B2GP-PLYP-D3(BJ)": 0.28, "CCSD(T)": 0.27}, "agreement": "They agree on its sign, and span 0.23 eV (121% of ωB97M-V's).", "of_which_eV": {"spin–orbit": 0.0}}, "adiabatic_electron_affinity": {"eV": {"ωB97M-V": 0.4, "PBE0-D3(BJ)": 0.57, "r²SCAN-D4": 0.64, "B2GP-PLYP-D3(BJ)": 0.5, "CCSD(T)": 0.54}, "agreement": "They agree on its sign, and span 0.24 eV (60% of ωB97M-V's).", "of_which_eV": {"zero-point": 0.04, "spin–orbit": 0.0}}, "anion's_vertical_detachment_energy": {"eV": {"ωB97M-V": 0.63, "PBE0-D3(BJ)": 0.78, "r²SCAN-D4": 0.8, "B2GP-PLYP-D3(BJ)": 0.74, "CCSD(T)": 0.8}, "agreement": "They agree on its sign, and span 0.17 eV (27% of ωB97M-V's).", "of_which_eV": {"spin–orbit": 0.0}}, "the_ion's_relaxation_from_the_neutral's_structure_in_ωB97M-V_eV": -0.17, "the_extra_electron's_orbital_in_the_relaxed_anion_in_ωB97M-V": {"percent_on": {"Sc 4s": 34, "Sc 3d": 30, "beyond the free atoms' filled and partly filled shells": 30}, "rms_radius_Å": 2.6, "without_that_electron_it_is_a": "singlet"}}, "breaking": {"a_threshold_is": "The least energy that an electron has to bring, for two parts at rest in their lowest forms. An ion can appear later than that, since no barrier or rate of breaking is calculated, and attachment happens only at the molecule's resonances, which aren't calculated either. A negative threshold means that the step gives out energy. To break a bond into neutrals or an ion pair, an electron usually has to excite the molecule first, which can take several eV more than the energy given. Only the breaks that are listed were calculated, and another, such as one within a ligand or the loss of H2 or HX, may need less.", "breaks": [{"parts": [{"species": "ScMe(OH)", "name": "hydroxo(methyl)scandium", "spins": {"ScMe(OH)": "doublet", "ScMe(OH)⁺": "singlet", "ScMe(OH)⁻": "singlet"}, "in_ωB97M-V_eV": {"adiabatic ionisation energy": 5.98, "adiabatic electron affinity": 0.68}}, {"species": "CH3", "name": "methyl radical", "spins": {"CH3": "doublet", "CH3⁺": "singlet", "CH3⁻": "singlet"}, "in_ωB97M-V_eV": {"adiabatic ionisation energy": 9.74, "adiabatic electron affinity": 0.05}}], "thresholds": [{"bond dissociation energy at 0 K": "ScMe2(OH) → ScMe(OH) + CH3", "eV": {"ωB97M-V": 2.97, "PBE0-D3(BJ)": 2.82, "r²SCAN-D4": 2.7, "B2GP-PLYP-D3(BJ)": 2.9, "CCSD(T)": 3.04}, "agreement": "They agree on its sign, and span 0.34 eV (11% of ωB97M-V's).", "of_which_eV": {"zero-point": -0.1, "spin–orbit": 0.0}}, {"dissociative ionisation": "e⁻ + ScMe2(OH) → ScMe(OH)⁺ + CH3 + 2 e⁻", "eV": {"ωB97M-V": 8.95, "PBE0-D3(BJ)": 8.82, "r²SCAN-D4": 8.63, "B2GP-PLYP-D3(BJ)": 8.95, "CCSD(T)": 9.1}, "agreement": "They agree on its sign, and span 0.47 eV (5% of ωB97M-V's).", "of_which_eV": {"zero-point": -0.08, "spin–orbit": 0.0}, "dissociation_energy_of_ScMe2(OH)⁺_into_these_in_ωB97M-V_eV": 0.79}, {"dissociative ionisation": "e⁻ + ScMe2(OH) → ScMe(OH) + CH3⁺ + 2 e⁻", "eV": {"ωB97M-V": 12.7, "PBE0-D3(BJ)": 12.81, "r²SCAN-D4": 12.85, "B2GP-PLYP-D3(BJ)": 12.67, "CCSD(T)": 12.84}, "agreement": "They agree on its sign, and span 0.18 eV (1% of ωB97M-V's).", "of_which_eV": {"zero-point": -0.06, "spin–orbit": 0.0}, "dissociation_energy_of_ScMe2(OH)⁺_into_these_in_ωB97M-V_eV": 4.55}, {"dissociative attachment": "e⁻ + ScMe2(OH) → ScMe(OH)⁻ + CH3", "eV": {"ωB97M-V": 2.28, "PBE0-D3(BJ)": 2.21, "r²SCAN-D4": 2.04, "B2GP-PLYP-D3(BJ)": 2.19, "CCSD(T)": 2.11}, "agreement": "They agree on its sign, and span 0.24 eV (11% of ωB97M-V's).", "of_which_eV": {"zero-point": -0.15, "spin–orbit": 0.0}, "dissociation_energy_of_ScMe2(OH)⁻_into_these_in_ωB97M-V_eV": 2.68}, {"dissociative attachment": "e⁻ + ScMe2(OH) → ScMe(OH) + CH3⁻", "eV": {"ωB97M-V": 2.91, "PBE0-D3(BJ)": 2.89, "r²SCAN-D4": 2.83, "B2GP-PLYP-D3(BJ)": 2.95, "CCSD(T)": 2.98}, "agreement": "They agree on its sign, and span 0.15 eV (5% of ωB97M-V's).", "of_which_eV": {"zero-point": -0.13, "spin–orbit": 0.0}, "dissociation_energy_of_ScMe2(OH)⁻_into_these_in_ωB97M-V_eV": 3.31}, {"ion pair": "e⁻ + ScMe2(OH) → ScMe(OH)⁺ + CH3⁻ + e⁻", "eV": {"ωB97M-V": 8.9, "PBE0-D3(BJ)": 8.9, "r²SCAN-D4": 8.76, "B2GP-PLYP-D3(BJ)": 9.0, "CCSD(T)": 9.05}, "agreement": "They agree on its sign, and span 0.29 eV (3% of ωB97M-V's).", "of_which_eV": {"zero-point": -0.11, "spin–orbit": 0.0}}]}, {"parts": [{"species": "ScMe2", "name": "dimethylscandium", "spins": {"ScMe2": "doublet", "ScMe2⁺": "singlet", "ScMe2⁻": "singlet"}, "in_ωB97M-V_eV": {"adiabatic ionisation energy": 6.0, "adiabatic electron affinity": 0.73}}, {"species": "OH", "name": "hydroxyl radical", "spins": {"OH": "doublet", "OH⁺": "triplet", "OH⁻": "singlet"}, "in_ωB97M-V_eV": {"adiabatic ionisation energy": 12.98, "adiabatic electron affinity": 1.7}}], "thresholds": [{"bond dissociation energy at 0 K": "ScMe2(OH) → ScMe2 + OH", "eV": {"ωB97M-V": 5.52, "PBE0-D3(BJ)": 5.33, "r²SCAN-D4": 5.36, "B2GP-PLYP-D3(BJ)": 5.58, "CCSD(T)": 5.74}, "agreement": "They agree on its sign, and span 0.41 eV (7% of ωB97M-V's).", "of_which_eV": {"zero-point": -0.12, "spin–orbit": 0.0}}, {"dissociative ionisation": "e⁻ + ScMe2(OH) → ScMe2⁺ + OH + 2 e⁻", "eV": {"ωB97M-V": 11.52, "PBE0-D3(BJ)": 11.35, "r²SCAN-D4": 11.34, "B2GP-PLYP-D3(BJ)": 11.64, "CCSD(T)": 11.81}, "agreement": "They agree on its sign, and span 0.47 eV (4% of ωB97M-V's).", "of_which_eV": {"zero-point": -0.1, "spin–orbit": 0.0}, "dissociation_energy_of_ScMe2(OH)⁺_into_these_in_ωB97M-V_eV": 3.37}, {"dissociative ionisation": "e⁻ + ScMe2(OH) → ScMe2 + OH⁺ + 2 e⁻", "eV": {"ωB97M-V": 18.5, "PBE0-D3(BJ)": 18.29, "r²SCAN-D4": 18.36, "B2GP-PLYP-D3(BJ)": 18.51, "CCSD(T)": 18.66}, "agreement": "They agree on its sign, and span 0.37 eV (2% of ωB97M-V's).", "of_which_eV": {"zero-point": -0.16, "spin–orbit": 0.0}, "dissociation_energy_of_ScMe2(OH)⁺_into_these_in_ωB97M-V_eV": 10.34}, {"dissociative attachment": "e⁻ + ScMe2(OH) → ScMe2⁻ + OH", "eV": {"ωB97M-V": 4.79, "PBE0-D3(BJ)": 4.67, "r²SCAN-D4": 4.63, "B2GP-PLYP-D3(BJ)": 4.81, "CCSD(T)": 4.78}, "agreement": "They agree on its sign, and span 0.18 eV (4% of ωB97M-V's).", "of_which_eV": {"zero-point": -0.16, "spin–orbit": 0.0}, "dissociation_energy_of_ScMe2(OH)⁻_into_these_in_ωB97M-V_eV": 5.19}, {"dissociative attachment": "e⁻ + ScMe2(OH) → ScMe2 + OH⁻", "eV": {"ωB97M-V": 3.81, "PBE0-D3(BJ)": 3.75, "r²SCAN-D4": 3.75, "B2GP-PLYP-D3(BJ)": 3.85, "CCSD(T)": 3.96}, "agreement": "They agree on its sign, and span 0.21 eV (6% of ωB97M-V's).", "of_which_eV": {"zero-point": -0.12, "spin–orbit": 0.0}, "dissociation_energy_of_ScMe2(OH)⁻_into_these_in_ωB97M-V_eV": 4.22}, {"ion pair": "e⁻ + ScMe2(OH) → ScMe2⁺ + OH⁻ + e⁻", "eV": {"ωB97M-V": 9.82, "PBE0-D3(BJ)": 9.77, "r²SCAN-D4": 9.72, "B2GP-PLYP-D3(BJ)": 9.9, "CCSD(T)": 10.04}, "agreement": "They agree on its sign, and span 0.32 eV (3% of ωB97M-V's).", "of_which_eV": {"zero-point": -0.09, "spin–orbit": 0.0}}]}], "notes": ["In ωB97M-V the lowest dissociative ionisation here is e⁻ + ScMe2(OH) → ScMe(OH)⁺ + CH3 + 2 e⁻, at 8.95 eV. It's the lowest in the other methods too.", "In ωB97M-V the lowest dissociative attachment here is e⁻ + ScMe2(OH) → ScMe(OH)⁻ + CH3, at 2.28 eV. It's the lowest in the other methods too."]}, "structures": [{"species": "ScMe2(OH)", "spin": "singlet", "in_ωB97X-D3(BJ)": {"parts": [{"part": "Sc", "count": 1, "Hirshfeld_charge_e": 0.82}, {"part": "Me", "count": 2, "distances_Å": {"Sc–C": 2.198}, "Hirshfeld_charge_e": -0.28}, {"part": "OH", "count": 1, "distances_Å": {"Sc–O": 1.867}, "Hirshfeld_charge_e": -0.27}], "angles_degrees": {"C–Sc–C": [116], "C–Sc–O": [122]}, "zero_point_energy_eV": 2.163, "atoms_Å": "Sc 0.000 0.000 0.000; C -0.424 -1.956 0.908; H 0.180 -2.740 0.427; H -1.468 -2.282 0.847; H -0.139 -1.967 1.970; C 1.921 0.925 0.535; H 2.142 0.777 1.602; H 1.997 2.000 0.333; H 2.743 0.443 -0.013; O -1.169 0.787 -1.226; H -1.758 1.191 -1.856"}}, {"species": "ScMe2(OH)⁺", "spin": "doublet", "⟨S²⟩_in_ωB97M-V": 0.75, "starts_relaxed": {"by the learned potential": 22, "by DFT": 2}, "in_ωB97X-D3(BJ)": {"parts": [{"part": "Sc", "count": 1, "Hirshfeld_charge_e": 0.99, "Hirshfeld_spin": 0.16}, {"part": "Me", "count": 1, "distances_Å": {"Sc–C": 2.107}, "Hirshfeld_charge_e": -0.13, "Hirshfeld_spin": 0.0}, {"part": "Me", "count": 1, "distances_Å": {"Sc–C": 2.536}, "Hirshfeld_charge_e": 0.3, "Hirshfeld_spin": 0.83}, {"part": "OH", "count": 1, "distances_Å": {"Sc–O": 1.799}, "Hirshfeld_charge_e": -0.16, "Hirshfeld_spin": 0.0}], "angles_degrees": {"C–Sc–C": [106], "C–Sc–O": [110, 112]}, "zero_point_energy_eV": 2.154, "atoms_Å": "Sc 0.000 0.000 0.000; C -0.103 -2.085 0.282; H 0.399 -2.623 -0.530; H -1.146 -2.425 0.294; H 0.362 -2.388 1.230; C 2.463 0.597 0.080; H 2.638 1.095 1.030; H 2.381 1.200 -0.823; H 2.717 -0.459 -0.009; O -0.718 0.508 -1.569; H -1.147 0.578 -2.424"}}, {"species": "ScMe2(OH)⁻", "spin": "doublet", "⟨S²⟩_in_ωB97M-V": 0.75, "starts_relaxed": {"by the learned potential": 22, "by DFT": 3}, "in_ωB97X-D3(BJ)": {"parts": [{"part": "Sc", "count": 1, "Hirshfeld_charge_e": 0.14, "Hirshfeld_spin": 0.89}, {"part": "Me", "count": 2, "distances_Å": {"Sc–C": 2.251}, "Hirshfeld_charge_e": -0.4, "Hirshfeld_spin": 0.04}, {"part": "OH", "count": 1, "distances_Å": {"Sc–O": 1.926}, "Hirshfeld_charge_e": -0.35, "Hirshfeld_spin": 0.02}], "angles_degrees": {"C–Sc–C": [108], "C–Sc–O": [113]}, "zero_point_energy_eV": 2.119, "atoms_Å": "Sc 0.000 0.000 0.000; C 1.974 -0.208 1.063; H 2.722 0.477 0.635; H 1.877 0.046 2.129; H 2.395 -1.222 1.006; C -0.686 2.132 0.232; H -0.787 2.401 1.294; H -1.654 2.334 -0.249; H 0.045 2.828 -0.209; O 0.082 -0.560 -1.841; H -0.259 -1.205 -2.456"}}], "notes_on_the_results": {"doubts": ["In the reference determinant of CCSD(T), ScMe2⁻ is a mixture of spins (⟨S²⟩ is 0.45, against 0.00 for a pure singlet), which makes CCSD(T) less sure."]}, "run_times": ["ωB97X-D3(BJ) relaxations of a neutral species, with its vibrations, and its single points in four functionals and with spin–orbit coupling, and its ions at that structure, its Hartree–Fock orbitals and its dipole in small fields, in PySCF, 5 runs (2 to 11 atoms): 21 to 608 s each on 4 vCPUs (AMD EPYC, Intel Xeon).", "CCSD(T) in a quadruple-zeta basis, in PySCF, 12 runs (7 to 11 atoms): 52 to 1,088 s each on 8 vCPUs (AMD EPYC, Intel Xeon).", "search over the ions' shapes, conformers and spins, with the learned potential OrbMol-v2, 4 runs (4 to 11 atoms): 24 to 43 s each on 4 vCPUs (AMD EPYC).", "ωB97X-D3(BJ) relaxations of a cation, with its vibrations, and its single points in four functionals and with spin–orbit coupling, in PySCF, 5 runs (2 to 11 atoms): 16 to 640 s each on 4 vCPUs (AMD EPYC).", "ωB97X-D3(BJ) relaxations of an anion, with its vibrations, and its single points in four functionals and with spin–orbit coupling, in PySCF, 5 runs (2 to 11 atoms): 16 to 1,075 s each on 4 vCPUs (AMD EPYC).", "search over shapes, conformers and spins, with the learned potential OrbMol-v2 (7 atoms): 33 s on 4 vCPUs (AMD EPYC).", "CCSD(T) in a quadruple-zeta basis, in PySCF, 6 runs (2 to 4 atoms): 8 to 14 s each on 4 vCPUs (AMD EPYC)."]}